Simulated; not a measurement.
{"formula": "AgP2O6", "space_group": "Cmcm", "property": "electronic permittivity and Born charges", "method": {"name": "HSE06 perturbation theory, with the ions held, on the structure from r²SCAN, in its magnetic order and averaged over that order's domains", "program": "dft", "known_error": "In our tests of HSE06 on 15 magnetic insulators, beside four in which it gave no value or didn't finish, the electronic permittivity was typically 6% from the measured one, and no crystal's mean error was much over 10%, except in two compounds of Eu, whose values were 20 and 51% too high, but no tested crystal had a moment on a 4d or 5d metal."}, "notes": ["The indices and the reflectance, at normal incidence, hold well below the gap and above the vibrations, and the polarisability is by Clausius and Mossotti's relation. A single permittivity is a mean over directions, and the single index and the reflectance follow from the mean electronic permittivity. The principal indices are listed lowest first, and the birefringence is their spread.", "Tensors have x along a and y in the plane of a and b, and a Born tensor is that of the atom at its site's listed position, with a row for each direction of the field. An element's sites are numbered in the structure's order.", "The structure's stability wasn't tested in HSE06.", "The remaining notes are on the crystal's structure and ground state.", "r²SCAN can choose the wrong magnetic order, or give one to a crystal that really has none."], "caution": "Some of these results are doubtful; see the notes after them.", "structure": {"cell": {"a": 10.102, "b": 9.009, "c": 4.985}, "sites": [["Ag", "4c", 0, 0.115, 0.25], ["P", "8g", 0.2176, 0.4134, 0.25], ["O", "8e", 0.3452, 0, 0], ["O", "8g", 0.1346, 0.9259, 0.25], ["O", "8g", 0.1655, 0.2589, 0.25]], "relaxed_in": "r²SCAN", "starting_structure": "a calculated one from the Open Quantum Materials Database"}, "values": {"electronic_permittivity": 3.72, "refractive_index": 1.93, "principal_refractive_indices": [1.62, 2.044, 2.085], "birefringence": 0.465, "reflectance_below_the_gap": 0.1, "electronic_polarisability_Å3_per_formula_unit": 12.9, "electronic_permittivity_tensor": [[4.35, 0, 0], [0, 4.18, 0], [0, 0, 2.62]], "born_charges_e": [{"site": "Ag", "mean": 2.56, "tensor": [[3.12, 0, 0], [0, 2.98, 0], [0, 0, 1.56]]}, {"site": "P", "mean": 4.25, "tensor": [[4.07, 1.21, 0], [0.98, 4.45, 0], [0, 0, 4.23]]}, {"site": "O1", "mean": -1.85, "tensor": [[-1.23, 0, 0], [0, -1.62, 0.98], [0, 1.16, -2.71]]}, {"site": "O2", "mean": -1.78, "tensor": [[-2.72, 0.66, 0], [1.19, -1.36, 0], [0, 0, -1.26]]}, {"site": "O3", "mean": -1.9, "tensor": [[-1.68, -1.59, 0], [-1.08, -2.96, 0], [0, 0, -1.04]]}]}, "ground_state": {"method": "r²SCAN", "program": "dft", "energy_above_hull_meV_per_atom": 0, "magnetic_order": "antiferromagnetic"}, "notes_on_the_results": {"notes": ["Where the gap without exact exchange is narrow or closed, as it is here, HSE06's electronic permittivity can be far off.", "The remaining notes are on the crystal's structure and ground state.", "The crystal's relaxation began in space group C2/c with 18 atoms in the primitive cell, and ended within 0.03 Å of the higher symmetry of space group Cmcm.", "Without a U, the gap in r²SCAN of a compound with moments on an open d shell can be several times too narrow."]}, "run_times": {"this_property": ["HSE06 single point (36 atoms, 20 k-points, spin-polarised): 72 s on 16 vCPUs (AMD EPYC).", "HSE06 DFPT permittivity and Born charges with their ground state (36 atoms, 20 k-points, further k-points of its own for the field's response, spin-polarised): 12 min on 32 vCPUs (AMD EPYC).", "Together these used 6.5 vCPU-hours."]}}